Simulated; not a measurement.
{"formula": "TiTaMo6", "space_group": "P4/mmm", "property": "relaxed structure and formation energy", "method": {"name": "r²SCAN", "program": "dft", "known_error": "On alloys and other crystals with few anions or none in our tests, it missed measured formation enthalpies by 0.05 eV per atom and volumes by 1.5% on average. Its competing phases and elements may have used any of our builds. Put on one zero, their energies agreed within 0.13 meV per atom in nine of ten, but about one magnetic run in fifty ended in another state."}, "notes": ["A learned potential took the relaxation's first steps, and DFT finished it. No distortion of lower symmetry was looked for, except any that an order of spins or orbitals brings, so the crystal may be unstable against one.", "The values with spin–orbit coupling rest on a further run, with no atom moved. All the others leave it out.", "The hull is built from a list of measured and predicted phases of these elements, in the same method. Most of those were relaxed by a learned potential and then loosely by DFT, which in a few left the potential's cell as it was.", "In our tests the cohesive energies of 22 transition metals missed by 0.4 eV per atom on average, and a compound carries its elements' errors in proportion.", "The states at the Fermi level are averaged over about 0.1 eV.", "A label such as Mo1 counts that element's sites, in the structure's order.", "The formation energy is relative to ω-Ti (lower in r²SCAN than its usual form), bcc Ta and bcc Mo.", "Our list of phases has no other structure of this formula, so none was compared."], "values": {"formation_energy_eV_per_atom": -0.117, "energy_above_hull_meV_per_atom": 37, "cohesive_energy_eV_per_atom": 5.92, "band_gap_eV": 0.0, "states_at_fermi_level_per_eV_per_atom": 0.56, "unenhanced_sommerfeld_coefficient_mJ_per_K2_per_mol_of_atoms": 1.31, "density_g_per_cm3": 10.54, "volume_Å3_per_atom": 15.84, "magnetic_order": "none", "formation_energy_with_spin_orbit_eV_per_atom": -0.118, "band_gap_with_spin_orbit_eV": 0.0, "states_at_fermi_level_with_spin_orbit_per_eV_per_atom": 0.56, "dimensions_of_bonding": 3, "is_polar": false, "nearest_neighbours_Å": {"Mo–Mo": 2.74, "Ti–Mo": 2.74, "Ta–Mo": 2.75}, "neighbours": {"Ti": "14 Mo (8 at 2.74, 2 at 3.16 and 4 at 3.17 Å)", "Ta": "14 Mo (8 at 2.75, 2 at 3.16 and 4 at 3.17 Å)", "Mo1": "8 Mo at 2.75 Å, 2 Ti at 3.16 Å and 4 Ta at 3.17 Å", "Mo2": "8 Mo at 2.74 Å, 2 Ta at 3.16 Å and 4 Ti at 3.17 Å", "Mo3": "2 Ti at 2.74 Å, 10 Mo (4 at 2.74 to 2.75 and 6 at 3.14 to 3.18 Å) and 2 Ta at 2.75 Å"}, "lowest_mixture_of_other_formulas": [{"formula": "TiMo4", "space_group": "R-3m", "share_of_atoms": 0.625, "formation_energy_eV_per_atom": -0.137, "structure_is_from": "OQMD"}, {"formula": "TaMo2", "space_group": "I4/mmm", "share_of_atoms": 0.375, "formation_energy_eV_per_atom": -0.182, "structure_is_from": "OQMD"}], "energy_above_that_mixture_meV_per_atom": 37}, "structure": {"cell": {"a": 4.478, "c": 6.321}, "sites": [["Ti", "1a", 0, 0, 0], ["Ta", "1d", 0.5, 0.5, 0.5], ["Mo", "1b", 0, 0, 0.5], ["Mo", "1c", 0.5, 0.5, 0], ["Mo", "4i", 0, 0.5, 0.2487]], "relaxed_in": "r²SCAN", "before_relaxation": {"source": "a calculated one from the Open Quantum Materials Database", "space_group": "P4/mmm", "cell": {"a": 4.491, "c": 6.353}, "sites": [["Ti", "1a", 0, 0, 0], ["Ta", "1d", 0.5, 0.5, 0.5], ["Mo", "1b", 0, 0, 0.5], ["Mo", "1c", 0.5, 0.5, 0], ["Mo", "4i", 0, 0.5, 0.2481]]}}, "notes_on_the_results": {"notes": ["The relaxed crystal is itself among the listed phases, one from OQMD.", "No lower state came from starting with parallel spins."]}, "run_times": {"relaxation_and_ground_state": ["The learned potential PET-MAD, first guess at the structure, which DFT may not use (8 atoms): 16 s on 4 vCPUs (AMD EPYC).", "r²SCAN single point, 5 runs (8 atoms): from 6 s (256 k-points, light settings) to 12 s (720 k-points) on 4 vCPUs (AMD EPYC), summing to 50 s.", "r²SCAN relaxation (8 atoms, 294 k-points, 5 steps): 14 s on 4 vCPUs (AMD EPYC).", "r²SCAN relaxation (8 atoms, 720 k-points, 4 steps): 9 s on 16 vCPUs (AMD EPYC).", "r²SCAN single point with band energies (8 atoms, 392 k-points, bands at 186 k-points): 17 s on 4 vCPUs (AMD EPYC).", "r²SCAN single point with density of states (8 atoms, 245 k-points, 1,960-point k-mesh for the density of states): 15 s on 4 vCPUs (AMD EPYC).", "r²SCAN+SOC single point with density of states (8 atoms, 245 k-points, 1,960-point k-mesh for the density of states): 22 s on 16 vCPUs (AMD EPYC).", "Together these used 16 vCPU-minutes."]}}